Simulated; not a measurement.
{"formula": "CaSnF6", "space_group": "Fm-3m", "property": "point defect", "of": {"defect": "Sn on Ca's site"}, "method": {"name": "r²SCAN supercell at one k-point, searched from several starting structures in PBEsol, corrected for its size, and set against HSE06's band edges", "program": "VASP 6.6.1, with our DFT code for the band edges and the permittivity, and pydefect 0.10.1 for the correction", "known_error": "This sort of defect wasn't checked systematically, but donors' levels deeper than 0.1 eV were 0.4 eV from measured ones on average, and anion vacancies' 0.6 eV; formation energies were 0.5 eV off for Schottky and Frenkel pairs, nearly all in halides, and a like calculation of neutral oxygen vacancies was 0.8 eV off."}, "notes": ["Charges from +2 to 0 were calculated, in a supercell of 48 atoms whose images lie 10.3 Å apart. There, at one mean-value k-point, away from Γ, VASP relaxed ten defect structures with PBEsol, and then, with r²SCAN, the best at each charge that the defect held. A relaxation stops, often at its first step in the second functional, once it is predicted to gain under 4 meV more in the first or 8 meV in the second, and that gain is counted. One that runs out of steps may have up to 50 meV left. The size correction (after Kumagai and Oba) uses a static permittivity of 4.4.", "The remaining notes are on the crystal's structure and ground state.", "The gap of a halide in r²SCAN is typically 25 to 35% too narrow, by our tests."], "caution": "Some of these results are doubtful; see the notes after them.", "structure": {"cell": {"a": 8.427}, "sites": [["Ca", "4a", 0, 0, 0], ["Sn", "4b", 0.5, 0.5, 0.5], ["F", "24e", 0.2664, 0, 0]], "relaxed_in": "r²SCAN", "starting_structure": "a calculated one from the Materials Project"}, "values": {"host_band_gap_eV": 8.1, "stable_charges": [2, 0], "further_charges_may_be_stable": true, "transition_levels": [{"charges": "+2/0", "above_valence_band_eV": 4.35, "below_conduction_band_eV": 3.75}], "formation_energy_with_fermi_level_at_valence_band_top_eV": {"+2": -8.26, "+1": -3.81, "0": 0.44}, "formation_energy_with_fermi_level_in_mid_gap_eV": -0.16, "growth_for_these_energies": {"favours_the_defect": "most", "chemical_potentials_from_elements_at_0_K_eV": {"Sn": -0.98, "Ca": -6.69}, "in_equilibrium_with": ["solid SnF₃ (structure by analogy)"]}, "opposite_growth": {"chemical_potentials_from_elements_at_0_K_eV": {"Sn": -9.46, "Ca": -10.55}, "in_equilibrium_with": ["F₂ gas at 1000 K and 1 bar", "solid CaF₂ from the Materials Project"], "adds_to_formation_energy_eV": 4.61}, "capture_of_a_carrier": {"charge_before": 0, "captures": "hole", "zero_phonon_line_eV": 4.25, "relaxation_energy_eV": 1.7, "mean_phonon_energy_meV": 56, "huang_rhys_factor": 30.1, "classical_barrier_to_nonradiative_capture_eV": 0.95, "emission_peak_if_radiative_eV": 2.55, "emission_width_at_300_K_eV": 0.82}}, "ground_state": {"method": "r²SCAN", "program": "our DFT code", "energy_above_hull_meV_per_atom": 0, "magnetic_order": "none"}, "notes_on_the_results": {"notes": ["Aligned by the mean electrostatic potential, HSE06's valence-band top lies 1.12 eV below r²SCAN's, and its conduction-band bottom 0.28 eV above r²SCAN's, whose gap is 6.69 eV with the supercell's settings. These values leave out spin–orbit coupling, which hardly changes the ground state's gap. Unless it is said below, a deep level stays put while those edges move, so its depth changes by that edge's shift.", "The level (+2/0) takes more than one electron at once, but there the charge +1 lies 0.10 eV higher, so near that a negative U isn't shown.", "At a charge of +2, it has 6 F at 1.99 Å, where Ca had 6 F at 2.25 Å. At a charge of 0, it has 6 F at 2.30 Å, where Ca had 6 F at 2.25 Å.", "At a charge of 0 the defect can capture a hole from the valence-band top, which frees 4.25 eV. The atoms then move, by 3.7 amu^½ Å in mass-weighted distance, and give 1.70 eV to phonons, so the emission peaks at 2.55 eV. Of that relaxation, 0.66 eV is the correction for the cell's size, mostly for the ions' polarisation beyond it. The motion and its forces are only those within the cell. By the forces that set off that motion, the phonons' mean energy is 56 meV, and so the Huang–Rhys factor is 30. That makes the band 0.73 eV wide at half its height in the cold, and 0.82 eV at 300 K. The two states' parabolas cross 0.95 eV up, which is the classical barrier to capture without light. Any error in HSE06's gap passes into these energies. This capture is at the level (+1/0), 4.25 eV above the valence-band top and 3.85 eV below the conduction-band bottom. That isn't among the levels above, since the state at a charge of +1 misses being stable by 0.10 eV where it comes nearest. In that state, with one unpaired electron and 51% of the atoms' spin on one Sn, it has 6 F at 2.14 Å, where Ca had 6 F at 2.25 Å. Stiff modes rule the phonons' mean energy, so the Huang–Rhys factor is a lower bound. The hole is taken from its band's edge, though by this method it first traps itself in this crystal, by 1.73 eV, which would lower the zero-phonon line by as much. In our tests in GaN, this method's emission peaks were 0.15 to 0.9 eV too low.", "No run was made at a negative charge, since the search stops where PBEsol shows no level of the defect's own for more electrons, so such a state isn't ruled out.", "F₂ is taken as no richer than at 1000 K and 1 bar, and all else is at 0 K. With the Fermi level less than 4.13 eV above the valence-band top its energy is below zero, so it would form until it had pushed the Fermi level back.", "The size correction reaches 1.6 eV, so the energy at a charge of +2 is less sure. Only the nearest neighbours are listed, so longer bonds may be left out. HSE06 often makes so wide a gap too narrow, by a few tenths of an eV or, in the widest, by over 2 eV, so levels may lie further from one edge or both than is given, and one just inside the true gap may be missed. The edges' error also passes into the formation energies of charged states, and of those with a shallow or localised carrier.", "Another form of this crystal is 2 meV per atom lower, so this one may be unstable to a distortion that this supercell can't hold."]}, "run_times": {"this_property": ["Our DFT code, HSE06 single point (8 atoms, 4×4×4 k-mesh): 12 s on 16 vCPUs (AMD EPYC).", "Our DFT code, r²SCAN single point with band energies (8 atoms, 5×5×5 k-mesh, bands at 4 k-points): 5 s on 4 vCPUs (AMD EPYC).", "Our DFT code, r²SCAN DFPT Γ-point phonons, permittivity and Born charges with their ground state (8 atoms, 4×4×4 k-mesh, further k-points of its own for the field's response): 27 s on 4 vCPUs (AMD EPYC).", "pydefect, finite-size charge corrections, 10 runs: 1 to 2 s each on 4 vCPUs (AMD EPYC), summing to 18 s.", "Its runs, timed or not, include those on the perfect crystal, and any on an element, but not those behind its hull of competing phases."]}}